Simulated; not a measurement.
{"film": "Ru", "face": "Ru(0001)", "precursor": "Ru(EtCp)2", "co_reactants": ["O2", "CH3OH"], "abbreviations": {"EtCpH": "1-ethylcyclopentadiene, C7H10", "EtCp": "ethylcyclopentadienyl, C7H9"}, "about": "A calculated cycle of thermal atomic layer deposition (ALD), in growth on one face of the film itself, so it says nothing of nucleation on another material. Its values are calculated, and use a measurement only where they say so. The precursor and the process may never have been tried, and volatility wasn't calculated. * marks an adsorbed species, (g) a gas and (s) a solid. Formulas show which atoms are joined, and no multiple bonds.", "caveat": "In rev-vdW-DF2's tests of this slab with Cl, CO and an adatom, a finer k-mesh than the energies' moved an energy of adsorption by up to 0.01 eV (0.5%), a wider cell (where the site was the same) by 0.01 eV (0.6%), and more held layers by 0.07 eV (3.3%), where the percentages are of those energies' mean size.", "series": ["Thermal ALD on Ru(0001) with O2 and then CH3OH, in which the metal's precursor changes", "Thermal ALD on Ru(0001) from Ru(EtCp)2, in which the co-reactant changes", "Thermal ALD from Ru(EtCp)2 and O2 and then CH3OH, in which the film or its face changes"], "conditions": "Ru(EtCp)2 at 10 Pa for 2 s, then O2 at 100 Pa for 10 s, then CH3OH at 100 Pa for 10 s, each followed by 5 s in vacuum.", "method": {"slab": "The slab was cut from the crystal at rev-vdW-DF2's lattice (a = 2.711, c = 4.276 Å), and is 6.4 Å thick, with its lowest 50% of atoms held.", "dft": "Plane-wave PAW DFT in our DFT code. Each adsorbed fragment and each step was calculated alone on a slab about 11 to 14 Å wide. Learned potentials proposed poses and paths, and rev-vdW-DF2 gave the structures and the adsorbates' harmonic vibrations. r²SCAN+rVV10, optB88-vdW and RPBE are single points on those. optB88-vdW is close kin to rev-vdW-DF2, so their agreement shows little. RPBE has no dispersion, and can leave a molecule unbound on those structures, which acts as a false barrier to its landing, so its kinetics means little for bulky precursors.", "network": "The steps were listed by rule: the loss of each ligand, the scissions of small fragments, chosen transfers of H and of ligands, and the ways to volatile products. A step outside that list may be faster. A metal complex or silane that any of our cycles doses is taken only in the pose in which it lands, even where a step makes it on the face. Some have a form that is lower by 0.2 to about 2 eV, so such a step can be far too slow. A larger ligand breaks down only by the one or two routes that a rough search with the learned potential PET-MAD found easiest, and takes H in one order. That choice matters: for one Ru precursor, adding other cycles' carbon fragments cut the growth 7 to 600 times, and the precursor's own deposition thousands of times.", "rates": "Harmonic transition-state theory, on the adsorbates' own modes less a saddle's lowest, with those under 50 cm⁻¹ raised to that, and ideal gases with their full entropy. There's no tunnelling, and equivalent paths count once. Diffusion and a molecule's landing in its adsorbed state are assumed to have no barrier. An atom joins or leaves a solid, with no barrier, as a bare adatom. On a flat face a lone one usually lies well above the solid, so the last ligand may leave more easily at a real step or island. A metal atom can also do so with one of the face's O, as at a kink, and in a further run with one halogen. Either can give etching, which may or may not be real. Where DFT's layers of a compound film's own elements, or of Al or Zn, gather into islands, atoms also pass straight between those and the solids, which can speed etching as well as growth, though a step's values are a lone adatom's. Other atoms first have to leave theirs.", "simulation": "Our own mean-field rate equations, with 15 sites a nm² and nothing fitted to measurements, ran from the clean face for up to 100 cycles. Residues can go on building up for thousands, so even a growth that isn't marked as still changing may later fall, or stop. By-products never return, one with a metal, Si or B but no C or H leaves no faster than its vapour pressure in that functional allows (where it isn't also a reactant, and the calculated solids and 100 Pa of O2 can make it up; RPBE's is often many powers of ten above the others', and can give false etching), and the face keeps its structure. In a cycle, residues stay on top and block the face, and a solid that their chemical potentials favour is only noted. The precursor was also run by itself, on the steps that all its cycles on this face share, and once more with its metal's carbides, nitrides, oxides and phosphides free to grow and one atomic layer of the film within reach. Any carbon of its own can also become graphite, with no barrier, in a third such run, and in no other. In those three its own O, and its N except on a nitride, are crowded as its other fragments are. No other solid has a surface of its own, so the model can miss the growth of an oxide that ends a real window. The cycles ended sooner only where they repeated exactly, or were very slow to integrate. Any others are marked as still changing if their deposit varied by over 5% plus 0.005 atoms a nm² in the last 30, unless they swing. A swing's mean can depend on the time steps. Bare foreign adatoms that are under 1e-20 a site name no solid, unless the face also holds islands of them, or bare carbon chains.", "crowding": "A fragment's binding weakens as in DFT's layers of it, or of one with the same two or more atoms other than H, and steeply beyond the densest, which a small cell can make too sharp for a large ligand. Any other, and NH3, is raised by the layer's spreading pressure times its van der Waals footprint, and if it's volatile by at most its binding. Any attraction in DFT's layers is left out, unless single atoms gather into islands. A gas with a calculated vapour pressure counts as volatile above 1e-4 Pa, a sharp switch that can itself start or stop the growth. Only this cycle's own layers lend their curves, so another cycle on this face may crowd the same fragment differently. A molecule that may lie on top of the layer takes almost no room, so one that evaporates slowly can pile up past a layer. A metal complex's saddle is raised as its reactants are, and any other by the mean of its two sides. There are no hydrogen bonds between unlike species, so NH3 and H2O are hindered too much. In 5678 of our rev-vdW-DF2 calculations of a fragment or a saddle in a layer of another, made after this rule was chosen, the mean rise was 0.52 eV, and 0.80 eV by this rule, whose mean error was 0.50 eV (77% of the rises' mean size). 40% of those layers were of O, CO, Cl or F, and 75% on pure metals. A full layer can jam, since a step's products need their whole size in it, which can give a false lack of growth. Growth can be very sensitive to those sizes: making one residue 7% smaller cut one cycle's a hundredfold, and giving fragments that differ only in H their own sizes, in place of one, moved some onsets by over 200 K, in several functionals alike. The model also assumes that H crowds only H, that bare metal atoms crowd only each other, that a co-reactant's own O, N, halogen, Si, B, Al or Zn species crowd only each other (but for O beside a halide or oxide precursor), and that all the rest crowd each other. In DFT's layers those groups do crowd each other. The assumption stands in for a real layer's defects and for reactions on top of it, so the groups' amounts can add up to more than a real face holds. One further run has a single group. Where a layer was calculated in two cells, and its lone fragment binds more strongly in the wider one than in the narrower, that gain is left out, as is any smaller repulsion."}, "checks_against_measurements": ["This model missed our pass mark against published processes (70% of each outcome right, and temperatures within 50 K, better than guessing their median and 75% in order). So did an earlier version, whose cases guided its changes. It ran at its own doses, on flat faces, and is fitted to no case, but wasn't built blind to any. Growth counted, self-limited or not, at any temperature that the paper tried, unless one foreign solid stayed favoured. The figures are rev-vdW-DF2's. Its new cases are too few for a pass. Of 6 processes that grew the metal, it grew it in 3, but all of those are just old cases with one more dose. In 6 that grew an oxide or a nitride, it grew no metal, but nothing else either. For 7 precursors, its temperatures of decomposition were a mean 219 K from the published ones (42% of the absolute temperature; +162 K with its sign), or 120 K (23%; +40 K) if their carbon can become graphite, against 85 K for guessing their median. Many of the published ones are only upper bounds, and one is disputed. On the old cases, which are no test of the changes, it grew the metal in 19 of the 24 that did (RPBE in 4, and rev-vdW-DF2 in 2 if every adsorbate crowds every other), and wrongly in 3 of the 11 that didn't. It was off by 78 K (16%; +58 K) in 18 lowest reported temperatures of growth, against 47 K for guessing, and by 267 K (50%; +255 K) in 8 of decomposition, or 126 K (24%; +37 K) with graphite, against 86 K. Temperatures outside 50 to 650 °C count as those ends, and without graphite 9 of the 15 precursors didn't decompose below 650 °C. Most of the processes that grew the metal burn the ligands of Ru, Rh or Ir, and none confirms the model's growth from a chloride, or of a silicide or an aluminide.", "Against the tabulated enthalpies of 26 whole reactions of 12 precursors (halides, carbonyls and RuO₄), for each molecule of precursor, the mean absolute error was 1.57 eV (47% of the mean size) in rev-vdW-DF2, 1.59 (47%) in r²SCAN+rVV10, 1.94 (57%) in optB88-vdW and 1.76 (52%) in RPBE. Every one was too far uphill in every method, so the methods' spread doesn't show this error. VASP repeated three of them in all but RPBE, and was a further 0.05 to 0.36 eV uphill (2% to 13% of the error). In rev-vdW-DF2, 93 differences between them of over 0.3 eV (5.1 on average) were 15% off, and 95% had the right sign. So rev-vdW-DF2 missed our pass mark (0.5 eV and 15%). For 3 that burn two precursors' ligands, the mean absolute error was 5.53 eV (8.9% of the mean size) in rev-vdW-DF2, 4.46 (7.1%) in r²SCAN+rVV10, 5.67 (9.1%) in optB88-vdW and 4.88 (7.8%) in RPBE. So rev-vdW-DF2 missed our pass mark (the same).", "Against 15 barriers of small molecules on Ru, Rh, Ir and NiAl, derived from measurements (three are those of functionals that match molecular beams, one of them RPBE), the mean absolute error was 0.41 eV (46% of the mean size) in rev-vdW-DF2, 0.50 (55%) in r²SCAN+rVV10, 0.35 (39%) in optB88-vdW and 0.16 (18%) in RPBE. On average rev-vdW-DF2 put the 7 from the gas 0.56 eV (77%) too low, the 5 splittings on the surface 0.29 eV (31%) too low and the 3 recombinations 0.28 eV (22%) too high. In rev-vdW-DF2, 29 differences between them of over 0.2 eV (0.87 on average) were 58% off, and 86% had the right sign. So rev-vdW-DF2 missed our pass mark (0.2 eV and 25%, with differences under 50% off and 85% right in sign). RPBE met it. Trends between faces are barely tested. No measured case had a halogen, a precursor or a large ligand, or was on Mo or a silicide.", "Against 9 binding energies of H, O and small molecules on Ru, Rh and Ir, derived from measurements, the mean absolute error was 0.33 eV (29% of the mean size) in rev-vdW-DF2, 0.49 (43%) in r²SCAN+rVV10, 0.33 (29%) in optB88-vdW and 0.29 (25%) in RPBE. In rev-vdW-DF2, all of them were too strong. RPBE's error is mostly that of NH₃ and two alkanes, which it binds too weakly or not at all. In rev-vdW-DF2, 7 differences between them of over 0.2 eV (0.61 on average) were 25% off, and 100% had the right sign. So rev-vdW-DF2 missed our pass mark (0.2 eV and 25%, with differences under 50% off and 85% right in sign). Trends between faces are barely tested. No measured case had a halogen, a precursor or a large ligand, or was on Mo or a compound."], "this_network": {"fragments": 89, "steps": {"with a saddle": 148, "with no saddle on their lowest proposed path": 4, "with an estimated top": 3}, "layers": 11}, "how_steps_are_given": "Each functional's list is the reaction energy and the barrier (electronic, in eV), and log10 of the rate constant per second at 200, 300 and 400 °C. All are for the bare face, and count from reactants that lie apart, so crowding changes them. A rate is the constant times each reactant's coverage, and a landing's is for one site at its dose's pressure. The bonds and the prefactor are rev-vdW-DF2's, and the prefactor goes with the electronic barrier at 300 °C. The lists of fastest steps rank only scissions, chosen transfers and desorption, and not additions or most other reverse steps, which may be faster.", "cycle": {"simulation": "rev-vdW-DF2's at 300 °C", "outcome": "self-limited growth", "its last cycle's balance for each Ru atom, to two figures, without traces but with side reactions, which an endless supply of gas can make huge": "Ru(EtCp)2(g) + 150 CH3OH(g) + 20 O2(g) → Ru(s) + 26 CO2(g) + 140 CO(g) + 310 H2(g) + 0.33 H2O(g)", "route": "One closed route along that cycle's net flows, for one unit of Ru. Others run beside it, so its net reaction needn't be the balance.", "net": {"reaction": "Ru(EtCp)2(g) + 2 CH3OH(g) + 15 O2(g) → Ru(s) + 16 CO2(g) + 13 H2(g)", "electronic energy, and free energy at 200, 300 and 400 °C with each gas at 1 bar, in eV": {"rev-vdW-DF2": [-57.5, -65.29, -66.5, -67.75], "r²SCAN+rVV10": [-55.74, -63.53, -64.74, -65.99], "optB88-vdW": [-58.01, -65.8, -67.01, -68.27], "RPBE": [-57.09, -64.88, -66.09, -67.34]}, "agreement": "The functionals agree on the sign at 300 °C, where they differ by up to 2.27 eV, or 3% of its mean size.", "by_other_methods": {"about": "Enthalpy at 298 K, partly from measurement. The gases and the solid's free atoms are in each method, in Gaussians, with rev-vdW-DF2's vibrations. The atoms condense by their elements' measured enthalpies of sublimation (CRC Handbook, 2000), and a compound forms from its elements in rev-vdW-DF2. It has no spin–orbit coupling, whose lowering of a heavy atom would put deposition further downhill. No rate or simulation uses it. Against the tabulated enthalpies of 12 reductions of gaseous halides and oxides by H₂, the mean absolute error was 0.46 eV (20% of the mean size) in ωB97M-V, 0.55 (23%) in ωB97M(2) and 0.35 (15%) in CCSD(T). So ωB97M-V missed our pass mark (0.5 eV and 15%). On the 26 reactions by which the slabs' methods were checked, the mean absolute error was 0.72 eV (21% of the mean size) in ωB97M-V, 0.85 (25%) in ωB97M(2) and 0.32 (9.4%) in CCSD(T). On the 3 that burn ligands, the mean absolute error was 1.68 eV (2.7% of the mean size) in ωB97M-V, 1.68 (2.7%) in ωB97M(2) and 0.32 (2.1%) in CCSD(T) (on the 1 that gave a value). No scored case had Rh or Ir.", "enthalpy_at_25_°C_eV": {"CCSD(T)": -61.5, "ωB97M-V": -60.5, "ωB97M(2)": -60.52}}}, "doses": [{"dose": "Ru(EtCp)2", "sum": "Ru(EtCp)2(g) + 2 C* → Ru(s) + 4 CCHCHC* + 5 H2(g)", "steps": [{"step": "Ru(EtCp)2(g) → Ru(EtCp)2*", "rev-vdW-DF2": [-1.45, 0.0, 3.7, 3.6, 3.6], "r²SCAN+rVV10": [-1.83, 0.0, 3.7, 3.6, 3.6], "optB88-vdW": [-1.45, 0.0, 3.7, 3.6, 3.6], "RPBE": [0.58, 0.58, -7.1, -5.9, -5.1]}, {"step": "Ru(EtCp)2* → Ru(cyclo[C(CHCH3)CHCHCHCH])(EtCp)* + H*", "rev-vdW-DF2": [-2.03, 0.39, 10.0, 10.5, 10.9], "r²SCAN+rVV10": [-2.22, 0.37, 10.3, 10.8, 11.1], "optB88-vdW": [-1.85, 0.52, 8.6, 9.4, 10.0], "RPBE": [-0.9, 0.7, 6.8, 7.9, 8.7], "bonds_at_the_saddle": "C–H 1.45 Å", "log10_prefactor": 14.0}, {"step": "Ru(cyclo[C(CHCH3)CHCHCHCH])(EtCp)* → Ru(EtCp)* + cyclo[C(CHCH3)CHCHCHCH]*", "rev-vdW-DF2": [-0.86, 0.1, 12.1, 12.3, 12.5], "r²SCAN+rVV10": [-0.89, 0.13, 11.8, 12.1, 12.3], "optB88-vdW": [-0.93, 0.07, 12.5, 12.7, 12.8], "RPBE": [-1.11, 0.18, 11.3, 11.6, 11.9], "bonds_at_the_saddle": "Ru–C 2.59 Å", "log10_prefactor": 13.2}, {"step": "Ru(EtCp)* → Ru(cyclo[C(CHCH3)CHCHCHCH])* + H*", "rev-vdW-DF2": [-0.16, 0.72, 6.3, 7.3, 8.1], "r²SCAN+rVV10": [-0.23, 0.71, 6.4, 7.4, 8.2], "optB88-vdW": [0.09, 0.83, 5.1, 6.3, 7.2], "RPBE": [0.87, 1.09, 2.3, 4.0, 5.3], "bonds_at_the_saddle": "C–H 1.62 Å", "log10_prefactor": 13.6}, {"step": "Ru(cyclo[C(CHCH3)CHCHCHCH])* → Ru* + cyclo[C(CHCH3)CHCHCHCH]*", "rev-vdW-DF2": [-0.47, 0.45, 7.8, 8.7, 9.4], "r²SCAN+rVV10": [-0.49, 0.44, 8.0, 8.9, 9.5], "optB88-vdW": [-0.51, 0.43, 8.1, 8.9, 9.6], "RPBE": [-0.56, 0.45, 7.9, 8.8, 9.4], "bonds_at_the_saddle": "Ru–C 2.54 Å", "log10_prefactor": 12.7}, {"step": "cyclo[C(CHCH3)CHCHCHCH]* → cyclo[C(CHCH2)CHCHCHCH]* + H*", "times": "2", "rev-vdW-DF2": [-0.41, 0.56, 8.0, 8.8, 9.4], "r²SCAN+rVV10": [-0.52, 0.54, 8.2, 9.0, 9.6], "optB88-vdW": [-0.26, 0.66, 6.9, 7.9, 8.7], "RPBE": [-0.18, 0.69, 6.5, 7.6, 8.4], "bonds_at_the_saddle": "C–H 1.38 Å", "log10_prefactor": 13.7}, {"step": "cyclo[C(CHCH2)CHCHCHCH]* → cyclo[C(CHCH)CHCHCHCH]* + H*", "times": "2", "rev-vdW-DF2": [-0.18, 0.42, 9.8, 10.3, 10.7], "r²SCAN+rVV10": [-0.22, 0.42, 9.8, 10.4, 10.8], "optB88-vdW": [-0.1, 0.49, 9.0, 9.7, 10.2], "RPBE": [-0.09, 0.5, 8.9, 9.6, 10.1], "bonds_at_the_saddle": "C–H 1.59 Å", "log10_prefactor": 14.0}, {"step": "cyclo[C(CHCH)CHCHCHCH]* → cyclo[C(CHC)CHCHCHCH]* + H*", "times": "2", "rev-vdW-DF2": [-0.24, 0.36, 10.5, 11.0, 11.4], "r²SCAN+rVV10": [-0.29, 0.35, 10.5, 11.0, 11.4], "optB88-vdW": [-0.18, 0.4, 10.0, 10.6, 11.0], "RPBE": [-0.21, 0.38, 10.2, 10.8, 11.2], "bonds_at_the_saddle": "C–H 1.61 Å", "log10_prefactor": 14.1}, {"step": "cyclo[C(CHC)CHCHCHCH]* → CHCHCHC(CH)CHC*", "times": "2", "rev-vdW-DF2": [0.29, 0.95, 3.1, 4.8, 6.0], "r²SCAN+rVV10": [0.22, 1.0, 2.5, 4.3, 5.5], "optB88-vdW": [0.44, 1.01, 2.5, 4.2, 5.5], "RPBE": [0.43, 1.0, 2.5, 4.3, 5.5], "bonds_at_the_saddle": "C–C 1.99 Å", "log10_prefactor": 13.1}, {"step": "CHCHCHC(CH)CHC* → CCHCHC(CH)CHC* + H*", "times": "2", "rev-vdW-DF2": [-0.34, 0.25, 11.5, 11.8, 12.1], "r²SCAN+rVV10": [-0.38, 0.25, 11.5, 11.8, 12.1], "optB88-vdW": [-0.31, 0.27, 11.2, 11.6, 11.9], "RPBE": [-0.33, 0.25, 11.4, 11.8, 12.0], "bonds_at_the_saddle": "C–H 1.60 Å", "log10_prefactor": 14.0}, {"step": "CCHCHC(CH)CHC* → CCHCHCCHC* + CH*", "times": "2", "rev-vdW-DF2": [-0.44, 0.61, 7.0, 8.1, 9.0], "r²SCAN+rVV10": [-0.51, 0.71, 5.9, 7.2, 8.2], "optB88-vdW": [-0.47, 0.52, 8.0, 8.9, 9.6], "RPBE": [-0.5, 0.42, 9.0, 9.8, 10.4], "bonds_at_the_saddle": "C–C 1.93 Å", "log10_prefactor": 13.5}, {"step": "CCHCHCCHC* → CCHCHC* + CHC*", "times": "2", "rev-vdW-DF2": [-0.03, 1.11, 2.3, 4.3, 5.7], "r²SCAN+rVV10": [-0.11, 1.12, 2.2, 4.2, 5.6], "optB88-vdW": [0.01, 1.7, 3.8, 5.3], "RPBE": [-0.05, 1.13, 2.1, 4.1, 5.6], "bonds_at_the_saddle": "C–C 1.89 Å", "log10_prefactor": 14.0}, {"step": "CH* → C* + H*", "times": "2", "rev-vdW-DF2": [0.05, 0.84, 5.2, 6.6, 7.6], "r²SCAN+rVV10": [-0.04, 0.82, 5.4, 6.8, 7.8], "optB88-vdW": [0.11, 0.9, 4.6, 6.1, 7.2], "RPBE": [0.12, 0.9, 4.7, 6.2, 7.2], "bonds_at_the_saddle": "C–H 1.62 Å", "log10_prefactor": 14.1}, {"step": "CHC* + C* → CCHC*", "times": "2", "rev-vdW-DF2": [0.33, 1.23, 0.0, 2.3, 3.9], "r²SCAN+rVV10": [0.47, 1.34, -1.1, 1.4, 3.1], "optB88-vdW": [0.3, 1.25, -0.1, 2.2, 3.8], "RPBE": [0.27, 1.23, 0.1, 2.3, 3.9], "bonds_at_the_saddle": "C–C 1.90 Å", "log10_prefactor": 13.1}, {"step": "CCHC* + H* → CHCHC*", "times": "2", "rev-vdW-DF2": [-0.09, 0.56, 7.3, 8.3, 9.1], "r²SCAN+rVV10": [-0.06, 0.6, 6.9, 8.0, 8.8], "optB88-vdW": [-0.17, 0.56, 7.3, 8.4, 9.1], "RPBE": [-0.14, 0.56, 7.3, 8.4, 9.1], "bonds_at_the_saddle": "C–H 1.67 Å", "log10_prefactor": 13.3}, {"step": "CHCHC* + C* → CCHCHC*", "times": "2", "rev-vdW-DF2": [-0.28, 1.02, 2.0, 3.9, 5.3], "r²SCAN+rVV10": [-0.14, 0.5, 2.7, 4.2], "optB88-vdW": [-0.3, 1.04, 1.8, 3.8, 5.1], "RPBE": [-0.34, 1.01, 2.1, 4.0, 5.4], "bonds_at_the_saddle": "C–C 2.00 Å", "log10_prefactor": 12.9}, {"step": "2 H* → H2*, with no saddle by assumption", "times": "5", "note": "Many starts of H2* fell apart as they relaxed on the learned potential PET-MAD, so the simulation lets it split and rejoin with no saddle, beside any path that has one. DFT didn't test that.", "reaction_energy_eV": {"rev-vdW-DF2": 0.71, "r²SCAN+rVV10": 0.77, "optB88-vdW": 0.67, "RPBE": 0.66}}, {"step": "H2* → H2(g)", "times": "5", "rev-vdW-DF2": [0.52, 0.52, 9.1, 9.9, 10.5], "r²SCAN+rVV10": [0.69, 0.69, 7.3, 8.5, 9.3], "optB88-vdW": [0.44, 0.44, 9.9, 10.6, 11.1], "RPBE": [0.28, 0.28, 11.6, 12.0, 12.3], "log10_prefactor": 14.5}, {"step": "Ru* → Ru(s)", "reaction_energy_eV": {"rev-vdW-DF2": -1.34, "r²SCAN+rVV10": -1.37, "optB88-vdW": -1.26, "RPBE": -1.24}}]}, {"dose": "O2", "sum": "4 CCHCHC* + 15 O2(g) + 2 O* → 16 CO2(g) + 4 H2(g)", "steps": [{"step": "CCHCHC* → CHCHC* + C*", "times": "4", "rev-vdW-DF2": [0.28, 1.3, -0.4, 1.9, 3.6], "r²SCAN+rVV10": [0.14, 1.3, -0.4, 2.0, 3.6], "optB88-vdW": [0.3, 1.33, -0.7, 1.7, 3.4], "RPBE": [0.34, 1.35, -1.0, 1.5, 3.2], "bonds_at_the_saddle": "C–C 2.00 Å", "log10_prefactor": 13.4}, {"step": "CHCHC* → CCHC* + H*", "times": "4", "rev-vdW-DF2": [0.09, 0.65, 7.6, 8.6, 9.3], "r²SCAN+rVV10": [0.06, 0.66, 7.5, 8.5, 9.2], "optB88-vdW": [0.17, 0.73, 6.7, 7.9, 8.7], "RPBE": [0.14, 0.7, 7.0, 8.1, 8.9], "bonds_at_the_saddle": "C–H 1.67 Å", "log10_prefactor": 14.3}, {"step": "CCHC* → CHC* + C*", "times": "4", "rev-vdW-DF2": [-0.33, 0.91, 4.3, 5.9, 7.1], "r²SCAN+rVV10": [-0.47, 0.86, 4.7, 6.3, 7.4], "optB88-vdW": [-0.3, 0.95, 3.9, 5.6, 6.8], "RPBE": [-0.27, 0.96, 3.7, 5.5, 6.7], "bonds_at_the_saddle": "C–C 1.90 Å", "log10_prefactor": 13.9}, {"step": "O2(g) → O2*", "times": "15", "rev-vdW-DF2": [-1.0, 0.0, 5.2, 5.1, 5.1], "r²SCAN+rVV10": [-0.82, 0.0, 5.2, 5.1, 5.1], "optB88-vdW": [-1.02, 0.0, 5.2, 5.1, 5.1], "RPBE": [-0.36, 0.0, 5.2, 5.0, 4.7]}, {"step": "O2* → 2 O*, with no saddle by assumption", "times": "15", "note": "Many starts of O2* fell apart as they relaxed on the learned potential PET-MAD, so the simulation lets it split and rejoin with no saddle, beside any path that has one. DFT didn't test that.", "reaction_energy_eV": {"rev-vdW-DF2": -5.12, "r²SCAN+rVV10": -5.59, "optB88-vdW": -5.11, "RPBE": -4.73}}, {"step": "CHC* + O* → CHCO*", "times": "4", "rev-vdW-DF2": [0.84, 2.14, -9.6, -5.6, -2.8], "r²SCAN+rVV10": [0.98, 2.37, -12.0, -7.6, -4.5], "optB88-vdW": [0.85, 2.1, -9.2, -5.3, -2.5], "RPBE": [0.65, 2.05, -8.7, -4.9, -2.2], "bonds_at_the_saddle": "C–O 1.81 Å", "log10_prefactor": 13.2}, {"step": "CHCO* → CO* + CH*", "times": "4", "rev-vdW-DF2": [-0.89, 0.36, 10.0, 10.6, 11.1], "r²SCAN+rVV10": [-0.95, 0.43, 9.3, 10.1, 10.6], "optB88-vdW": [-0.99, 0.34, 10.2, 10.8, 11.3], "RPBE": [-1.11, 0.26, 11.1, 11.5, 11.9], "bonds_at_the_saddle": "C–C 1.74 Å", "log10_prefactor": 13.8}, {"step": "CH* → C* + H*", "times": "4", "values": "as above"}, {"step": "C* + O* → CO*", "times": "12", "rev-vdW-DF2": [0.25, 2.28, -10.4, -6.1, -3.2], "r²SCAN+rVV10": [0.44, 2.51, -12.7, -8.1, -4.8], "optB88-vdW": [0.18, 2.3, -10.6, -6.3, -3.3], "RPBE": [-0.21, 2.21, -9.6, -5.5, -2.6], "bonds_at_the_saddle": "C–O 1.77 Å", "log10_prefactor": 13.9}, {"step": "CO* + O* → CO2*", "times": "16", "rev-vdW-DF2": [1.39, 1.67, -4.9, -1.8, 0.4], "r²SCAN+rVV10": [1.45, 1.85, -6.7, -3.3, -0.9], "optB88-vdW": [1.46, 1.68, -5.0, -1.9, 0.3], "RPBE": [1.5, 1.68, -4.9, -1.8, 0.3], "bonds_at_the_saddle": "O–C 1.69 Å", "log10_prefactor": 12.9}, {"step": "CO2* → CO2(g)", "times": "16", "rev-vdW-DF2": [0.5, 0.5, 10.9, 11.8, 12.4], "r²SCAN+rVV10": [0.74, 0.74, 8.3, 9.7, 10.6], "optB88-vdW": [0.45, 0.45, 11.4, 12.2, 12.8], "RPBE": [-0.37, 0.0, 13.0, 13.1, 13.1], "log10_prefactor": 16.2}, {"step": "2 H* → H2*, with no saddle by assumption", "times": "4", "values": "as above"}, {"step": "H2* → H2(g)", "times": "4", "values": "as above"}]}, {"dose": "CH3OH", "sum": "2 CH3OH(g) → 4 H2(g) + 2 C* + 2 O*", "steps": [{"step": "CH3OH(g) → CH3OH*", "times": "2", "rev-vdW-DF2": [-0.76, 0.0, 5.2, 5.1, 5.1], "r²SCAN+rVV10": [-0.92, 0.0, 5.2, 5.1, 5.1], "optB88-vdW": [-0.78, 0.0, 5.2, 5.1, 5.1], "RPBE": [-0.12, 0.0, 2.7, 2.7, 2.8]}, {"step": "CH3OH* → CH2OH* + H*", "times": "2", "rev-vdW-DF2": [-0.25, 0.66, 6.6, 7.5, 8.2], "r²SCAN+rVV10": [-0.35, 0.64, 6.7, 7.6, 8.3], "optB88-vdW": [-0.1, 0.77, 5.3, 6.5, 7.3], "RPBE": [0.07, 0.88, 4.2, 5.5, 6.5], "bonds_at_the_saddle": "C–H 1.50 Å", "log10_prefactor": 13.3}, {"step": "CH2OH* → CH2* + OH*", "times": "2", "rev-vdW-DF2": [-0.9, 0.54, 8.5, 9.4, 10.0], "r²SCAN+rVV10": [-1.01, 0.59, 8.0, 9.0, 9.7], "optB88-vdW": [-0.86, 0.53, 8.7, 9.5, 10.1], "RPBE": [-0.75, 0.55, 8.4, 9.3, 10.0], "bonds_at_the_saddle": "C–O 2.08 Å", "log10_prefactor": 14.1}, {"step": "CH2* → CH* + H*", "times": "2", "rev-vdW-DF2": [-0.59, 0.07, 12.9, 12.9, 13.0], "r²SCAN+rVV10": [-0.65, 0.06, 13.0, 13.0, 13.0], "optB88-vdW": [-0.57, 0.08, 12.7, 12.8, 12.8], "RPBE": [-0.55, 0.07, 12.8, 12.9, 12.9], "bonds_at_the_saddle": "C–H 1.50 Å", "log10_prefactor": 13.5}, {"step": "CH* → C* + H*", "times": "2", "values": "as above"}, {"step": "OH* → H* + O*", "times": "2", "rev-vdW-DF2": [-0.73, 0.91, 4.6, 6.1, 7.1], "r²SCAN+rVV10": [-0.81, 0.96, 4.0, 5.6, 6.7], "optB88-vdW": [-0.7, 0.94, 4.3, 5.8, 6.8], "RPBE": [-0.67, 0.95, 4.2, 5.7, 6.8], "bonds_at_the_saddle": "O–H 1.33 Å", "log10_prefactor": 14.1}, {"step": "2 H* → H2*, with no saddle by assumption", "times": "4", "values": "as above"}, {"step": "H2* → H2(g)", "times": "4", "values": "as above"}]}]}, "competing_reactions": {"fastest_steps_of_each_reactant_and_ligand": {"Ru(EtCp)2*": [{"step": "Ru(EtCp)2* → Ru(cyclo[C(CHCH3)CHCHCHCH])(EtCp)* + H*", "values": "as above"}, {"step": "Ru(EtCp)2* → Ru(EtCp)2(g)", "rev-vdW-DF2": [1.45, 1.45, 2.1, 4.8, 6.7], "r²SCAN+rVV10": [1.83, 1.83, -1.9, 1.5, 3.8], "optB88-vdW": [1.45, 1.45, 2.1, 4.8, 6.6], "RPBE": [-0.58, 0.0, 13.0, 13.1, 13.1], "log10_prefactor": 17.6}, {"step": "Ru(EtCp)2* + O* → Ru(EtCp)* + cyclo[C(CH2CH3)(O)CHCHCHCH]*", "note": "Its top isn't a converged saddle, but is held where a learned potential's was.", "rev-vdW-DF2": [-0.78, 1.4, 3.3, 4.7], "r²SCAN+rVV10": [-0.78, 1.21, 0.9, 2.9, 4.3], "optB88-vdW": [-0.78, 1.21, 1.0, 3.0, 4.4], "RPBE": [-0.3, 1.22, 0.8, 2.8, 4.3], "log10_prefactor": 13.6}], "O2*": [{"step": "O2* → 2 O*", "note": "Its lowest proposed path had no saddle. Any further barrier is the height of a pose on that path over the lowest one.", "rev-vdW-DF2": [-5.12, 0.0, 13.0, 13.1, 13.1], "r²SCAN+rVV10": [-5.59, 0.0, 13.0, 13.1, 13.1], "optB88-vdW": [-5.11, 0.0, 13.0, 13.1, 13.1], "RPBE": [-4.73, 0.0, 13.0, 13.1, 13.1], "log10_prefactor": 13.1}, {"step": "O2* → O2(g)", "rev-vdW-DF2": [1.0, 1.0, 5.8, 7.5, 8.7], "r²SCAN+rVV10": [0.82, 0.82, 7.7, 9.1, 10.1], "optB88-vdW": [1.02, 1.02, 5.5, 7.3, 8.5], "RPBE": [0.36, 0.36, 12.6, 13.1, 13.1], "log10_prefactor": 16.3}], "CH3OH*": [{"step": "CH3OH* → CH3OH(g)", "rev-vdW-DF2": [0.76, 0.76, 8.6, 9.8, 10.7], "r²SCAN+rVV10": [0.92, 0.92, 6.9, 8.5, 9.5], "optB88-vdW": [0.78, 0.78, 8.4, 9.6, 10.5], "RPBE": [0.12, 0.12, 13.0, 13.1, 13.1], "log10_prefactor": 16.5}, {"step": "CH3OH* → CH3O* + H*", "rev-vdW-DF2": [-0.69, 0.74, 7.1, 8.1, 8.8], "r²SCAN+rVV10": [-0.77, 0.8, 6.4, 7.5, 8.3], "optB88-vdW": [-0.65, 0.78, 6.6, 7.7, 8.5], "RPBE": [-0.46, 0.84, 6.0, 7.2, 8.0], "bonds_at_the_saddle": "O–H 1.43 Å", "log10_prefactor": 14.6}, {"step": "CH3OH* → CH2OH* + H*", "values": "as above"}], "(EtCp)*": [{"step": "(EtCp)* → cyclo[C(CHCH3)CHCHCHCH]* + H*", "rev-vdW-DF2": [-0.63, 0.17, 12.1, 12.3, 12.4], "r²SCAN+rVV10": [-0.68, 0.17, 12.1, 12.2, 12.4], "optB88-vdW": [-0.57, 0.24, 11.4, 11.7, 11.9], "RPBE": [-0.48, 0.24, 11.3, 11.6, 11.8], "bonds_at_the_saddle": "C–H 1.46 Å", "log10_prefactor": 13.7}, {"step": "(EtCp)* + O* → cyclo[C(CHCH3)CHCHCHCH]* + OH*", "rev-vdW-DF2": [0.1, 1.27, 0.6, 2.8, 4.3], "r²SCAN+rVV10": [0.13, 1.39, -0.7, 1.7, 3.4], "optB88-vdW": [0.13, 1.32, 0.1, 2.3, 3.9], "RPBE": [0.19, 1.34, -0.2, 2.1, 3.8], "bonds_at_the_saddle": "C–H 1.41 Å, H–O 1.35 Å", "log10_prefactor": 13.9}]}, "the_precursor_alone": {"about": "One dose and purge of the precursor on the clean face at 400 °C, in rev-vdW-DF2's simulation.", "gases_given_off_less_taken_up_per_nm2": {"H2(g)": 7.3, "Ru(EtCp)2(g)": -1.3}, "left_on_each_nm2": {"CCHCHC*": 2.7, "CCHCHC(C)CHC*": 0.63, "CCHC*": 0.59, "CCHCHCCHC*": 0.1}, "one_of_its_routes": "Ru(EtCp)2(g) → Ru(s) + 2 CCHCHC(C)CHC* + 6 H2(g)", "steps": [{"step": "Ru(EtCp)2(g) → Ru(EtCp)2*", "values": "as above"}, {"step": "Ru(EtCp)2* → Ru(cyclo[C(CHCH3)CHCHCHCH])(EtCp)* + H*", "values": "as above"}, {"step": "Ru(cyclo[C(CHCH3)CHCHCHCH])(EtCp)* → Ru(EtCp)* + cyclo[C(CHCH3)CHCHCHCH]*", "values": "as above"}, {"step": "Ru(EtCp)* → Ru(cyclo[C(CHCH3)CHCHCHCH])* + H*", "values": "as above"}, {"step": "Ru(cyclo[C(CHCH3)CHCHCHCH])* → Ru* + cyclo[C(CHCH3)CHCHCHCH]*", "values": "as above"}, {"step": "cyclo[C(CHCH3)CHCHCHCH]* → cyclo[C(CHCH2)CHCHCHCH]* + H*", "times": "2", "values": "as above"}, {"step": "cyclo[C(CHCH2)CHCHCHCH]* → cyclo[C(CHCH)CHCHCHCH]* + H*", "times": "2", "values": "as above"}, {"step": "cyclo[C(CHCH)CHCHCHCH]* → cyclo[C(CHC)CHCHCHCH]* + H*", "times": "2", "values": "as above"}, {"step": "cyclo[C(CHC)CHCHCHCH]* → CHCHCHC(CH)CHC*", "times": "2", "values": "as above"}, {"step": "CHCHCHC(CH)CHC* → CCHCHC(CH)CHC* + H*", "times": "2", "values": "as above"}, {"step": "CCHCHC(CH)CHC* → CCHCHC(C)CHC* + H*", "times": "2", "rev-vdW-DF2": [-0.23, 0.34, 10.6, 11.2, 11.6], "r²SCAN+rVV10": [-0.27, 0.39, 10.1, 10.7, 11.2], "optB88-vdW": [-0.18, 0.29, 11.2, 11.6, 12.0], "RPBE": [-0.19, 0.18, 12.4, 12.6, 12.8], "bonds_at_the_saddle": "C–H 1.61 Å", "log10_prefactor": 14.2}, {"step": "2 H* → H2*, with no saddle by assumption", "times": "6", "values": "as above"}, {"step": "H2* → H2(g)", "times": "6", "values": "as above"}, {"step": "Ru* → Ru(s)", "values": "as above"}]}, "by_thermodynamics": {"about": "Each reactant's most favourable overall reaction by itself or with the film, whatever its rate, among the calculated solids and this network's gases, by rev-vdW-DF2's free energy at 300 °C.", "Ru(EtCp)2": {"reaction": "Ru(EtCp)2(g) → Ru(s) + 19/2 C(s) + 9/2 CH4(g)", "electronic energy, and free energy at 200, 300 and 400 °C with each gas at 1 bar, in eV": {"rev-vdW-DF2": [-4.77, -7.06, -7.48, -7.89], "r²SCAN+rVV10": [-4.83, -7.13, -7.55, -7.95], "optB88-vdW": [-4.96, -7.26, -7.68, -8.08], "RPBE": [-3.83, -6.12, -6.54, -6.95]}, "agreement": "The functionals agree on the sign at 300 °C, where they differ by up to 1.14 eV, or 16% of its mean size."}, "O2": {"reaction": "Ru(s) + O2(g) → RuO2(s)", "electronic energy, and free energy at 200, 300 and 400 °C with each gas at 1 bar, in eV": {"rev-vdW-DF2": [-3.52, -2.56, -2.37, -2.18], "r²SCAN+rVV10": [-3.73, -2.77, -2.58, -2.4], "optB88-vdW": [-3.79, -2.83, -2.64, -2.45], "RPBE": [-2.5, -1.54, -1.35]}}, "CH3OH": {"reaction": "CH3OH(g) → 1/4 CO2(g) + 3/4 CH4(g) + 1/2 H2O(g)", "electronic energy, and free energy at 200, 300 and 400 °C with each gas at 1 bar, in eV": {"rev-vdW-DF2": [-0.68, -0.99, -1.04, -1.09], "r²SCAN+rVV10": [-0.7, -1.01, -1.06, -1.11], "optB88-vdW": [-0.68, -0.99, -1.04, -1.1], "RPBE": [-0.78, -1.09, -1.15, -1.2]}, "agreement": "The functionals agree on the sign at 300 °C, where they differ by up to 0.11 eV, or 10% of its mean size."}}, "decomposition_in_the_gas": {"method": "Single points in Gaussian bases in our DFT code, on PBE0-D3(BJ) structures, for the single steps that a search with the learned potential OrbMol-v2 found likeliest. Saddles have transition-state theory's rates, and bonds that break without one a ceiling, from rejoining at every collision. The rates are for 10 Pa of the vapour in 100 Pa of N2, and are forward ones alone, so less is lost where the products rejoin. Surfaces, chains and routes of several steps aren't counted, and can be far faster. Against 5 measured rates of silanes' and aluminium alkyls' eliminations at high pressure, the rates were off by a mean factor of 18.1 in ωB97M-V, 19.8 in PBE0-D3(BJ) and 86.0 in r²SCAN-D4. As free-energy barriers, in ωB97M-V, 8 differences between them of over 0.2 eV (0.68 on average) were 29% off, and 100% had the right sign. So ωB97M-V missed our pass mark (tenfold, with differences under 50% off and 85% right in sign). No transition metal's rate was checked, nor the slowing at low pressure. These rates aren't in the simulation.", "Ru(EtCp)2": {"fastest_at_400_°C": "Ru(EtCp)2 → Ru(cyclo[C(CH2)CHCHCHCH])(EtCp) + CH3", "log10 of a ceiling on the calculated channels' forward rate per second at 200, 300 and 400 °C": {"ωB97M-V": [-18.3, -11.7, -7.0], "PBE0-D3(BJ)": [-16.8, -10.4, -5.9], "r²SCAN-D4": [-13.3, -7.5, -3.5], "ωB97M(2)": [-18.6, -11.9, -7.2], "CCSD(T)": [-17.8, -11.2, -6.6]}}, "O2": {"fastest_at_400_°C": "O2 → 2 O", "log10 of a ceiling on the calculated channels' forward rate per second at 200, 300 and 400 °C": {"ωB97M-V": [-48.3, -38.7, -32.0], "PBE0-D3(BJ)": [-49.1, -39.4, -32.5], "r²SCAN-D4": [-51.4, -41.2, -34.1], "ωB97M(2)": [-47.9, -38.4, -31.7], "CCSD(T)": [-45.8, -36.6, -30.2]}}, "CH3OH": {"fastest_at_400_°C": "CH3OH → CH3 + OH", "log10 of a ceiling on the calculated channels' forward rate per second at 200, 300 and 400 °C": {"ωB97M-V": [-27.2, -20.1, -15.0], "PBE0-D3(BJ)": [-26.3, -19.3, -14.4], "r²SCAN-D4": [-24.5, -17.9, -13.2], "ωB97M(2)": [-27.5, -20.3, -15.2], "CCSD(T)": [-26.8, -19.7, -14.8]}}}}, "simulated_growth": {"about": "Simulated every 25 °C. Growth is the metal's atoms a nm² in the last cycle, and counts from 0.15. It's unlimited, as in chemical vapour deposition, if it's over 30 or if a dose of the precursor by itself still deposits over a quarter as much after 200 to 1,900 s of it, on the shared steps, which lack any traps or routes that this cycle's add. That deposit may then still be changing, by tenfold or more. What one reactant deposits otherwise is named at about that share, and etching is a net loss of the metal. Such rates assume an endless supply of gas. Self-limited growth needn't be saturated, since the cycle may clear the residues that stop a reactant by itself. A window is where growth is self-limited, the metal's share of the deposit is within 9 at.% of the film's, the precursor doesn't go on depositing with its residues, and no foreign solid is named. One is named only if it's favoured at the end of every dose (in unlimited growth, of the precursor's), among the elements and the incomplete set of compounds, nearly all binary, that were calculated. The face also has to hold over one atom a nm² of each of its foreign elements, even if only in whole ligands, so a solid may be favoured within a window too. Of several, the one that gains most for each of its atoms is named, though another may be more stable. Where the cycles swing, and no solid passes that test in all of them, one that passes it in over half of them is named. Wherever growth passed those tests as self-limited, up to five cycles were also run with the precursor's dose 100 times as long, and likewise with that of any co-reactant with Al or Zn. The precursor's part of a deposit is its metal, and that co-reactant's is all the rest. Unless that part was then under 4.5 atoms a nm², or under 7.5 times the usual growth, whole runs followed with the dose 10 and 100 times as long, and one that swings gives its mean. A rise from one length to the next is steep if each usual dose's length adds over 0.15 atoms a nm², and over a quarter of the usual growth. Growth doesn't count as self-limited where that part passes 45 atoms a nm² (80 for the precursor on a metal, with a co-reactant of Si or B, or with one of Al or Zn where the precursor alone deposits under 0.15) with or after a steep rise, even if it then levels off. Where the hundredfold dose gave under 45, but over 13.5 and over 22.5 times the usual growth, a dose 1,000 times as long was run too, which counts only if its own rise is steep. All those runs start from the clean face, which a longer dose can poison sooner, so a rise can be missed. The amounts are given up to 400 °C, and not for the further runs. All four functionals put every checked deposition from a halide, a carbonyl or RuO4 too far uphill, by about half of its enthalpy's mean size, so a lack of growth, or etching, may be false even where they agree.", "doubt": "The precursor's carbon has no sink in the model's main runs, so any that stays shuts the face, and limits the growth by assumption. A lack of deposition by the precursor alone, or a window's upper end, is therefore no sign that it's stable. In the other limit, if its carbon can also become graphite with no barrier, which may be too easy, the precursor alone first goes on depositing at 250 °C in rev-vdW-DF2. Only bare C atoms and chains become graphite, so any other fragments can jam the face, and delay that by over 100 K. RuO2 leaves as fast as its vapour pressure in the model allows at 500 °C in RPBE. That rate is an upper bound, and the pressure can be several powers of ten off, so any etching, onset or end of growth there is unsure. Up to 400 °C the film is etched as RuO4 in only some functionals (325 to 400 °C in RPBE), so that may be their error. Whether rev-vdW-DF2 has a window rests on which adsorbates are assumed to crowd each other.", "rev-vdW-DF2": {"outcomes": {"50 to 125 °C": "no growth of Ru, with solid RuO2 favoured", "150 to 175 °C": "no growth of Ru", "200 to 625 °C": "self-limited growth", "650 °C": "no growth of Ru"}, "°C": [100, 150, 200, 250, 300, 350, 400], "Ru in a cycle": [0, 0.034, 0.26, 1.2, 1.2, 0.9, 0.8], "Ru from the precursor alone, with no sink for its carbon": [0, 0, 0, 0, 0, 0, 0], "Ru from the precursor alone, if its residues can form solids, and its carbon graphite, with no barrier": [0, 0, 0, 1.8, 3.1, 43, 700], "C left in broken ligands by its first dose": [18, 18, 18, 18, 18, 18, 18], "at_175_°C_where_the_cycles_give_no_growth": {"left_on_each_nm2": {"CO*": 11, "O*": 6.9, "CCHCHC*": 0.12, "H*": 0.08}, "most_limiting_step": "CO* → CO(g), in the dose and purge of Ru(EtCp)2. Its barrier on the bare face is 2.03 eV. Made ten times faster both ways, it raises the growth a few cycles later from 0.089 to 0.24, the most of 38 tried that pile up no residue. Over the last 20 of 200 more cycles the mean growth is 0.24 with that haste, and 0.089 without."}}, "r²SCAN+rVV10": {"outcomes": {"50 to 125 °C": "no growth of Ru, with solid RuO2 favoured", "150 to 200 °C": "no growth of Ru", "225 to 650 °C": "self-limited growth"}, "°C": [100, 150, 200, 250, 300, 350, 400], "Ru in a cycle": [0, 0.04, 0.098, 0.75, 1.2, 1.1, 0.69], "Ru from the precursor alone, with no sink for its carbon": [0, 0, 0, 0, 0, 0, 0], "Ru from the precursor alone, if its residues can form solids, and its carbon graphite, with no barrier": [0, 0, 0, 1.6, 1.9, 4.8, 87], "C left in broken ligands by its first dose": [20, 19, 19, 19, 18, 18, 18], "at_200_°C_where_the_cycles_give_no_growth": {"left_on_each_nm2": {"CO*": 12, "O*": 7.8, "H*": 1.2}, "most_limiting_step": "CO* → CO(g), in the dose and purge of Ru(EtCp)2. Its barrier on the bare face is 2.22 eV. Made ten times faster both ways, it raises the growth a few cycles later from 0.098 to 0.31, the most of 36 tried that pile up no residue. Over the last 20 of 200 more cycles the mean growth is 0.31 with that haste, and 0.098 without."}}, "optB88-vdW": {"outcomes": {"50 to 125 °C": "no growth of Ru, with solid RuO2 favoured", "150 to 175 °C": "no growth of Ru", "200 to 525 °C": "self-limited growth", "550 to 600 °C": "no growth of Ru", "625 to 650 °C": "etching"}, "°C": [100, 150, 200, 250, 300, 350, 400], "Ru in a cycle": [0, 0.016, 0.29, 1.2, 1.2, 0.88, 0.65], "Ru from the precursor alone, with no sink for its carbon": [0, 0, 0, 0, 0, 0, 0], "Ru from the precursor alone, if its residues can form solids, and its carbon graphite, with no barrier": [0, 0, 0, 1.9, 3.5, 43, 640], "C left in broken ligands by its first dose": [18, 18, 18, 18, 17, 17, 15], "at_175_°C_where_the_cycles_give_no_growth": {"left_on_each_nm2": {"O*": 7.0, "CO*": 6.8, "CCHCHC*": 0.4, "C*": 0.11}, "most_limiting_step": "Ru(EtCp)2* → Ru(cyclo[C(CHCH3)CHCHCHCH])(EtCp)* + H*, in the dose and purge of Ru(EtCp)2. Its barrier on the bare face is 0.52 eV. Made ten times faster both ways, it raises the growth a few cycles later from 0.11 to 0.24, the most of 32 tried that pile up no residue. Over the last 20 of 200 more cycles the mean growth is 0.17 with that haste, and 0.11 without."}}, "RPBE": {"outcomes": {"50 to 300 °C": "no growth of Ru, with solid RuO2 favoured", "325 to 650 °C": "etching"}, "°C": [100, 150, 200, 250, 300, 350, 400], "Ru in a cycle": [0, 0, 0, 0, -0.024, -1.0, -1.1], "Ru from the precursor alone, with no sink for its carbon": [0, 0, 0, 0, 0, 0, 0], "Ru from the precursor alone, if its residues can form solids, and its carbon graphite, with no barrier": [0, 0, 0, 0, 0, 0, 0], "C left in broken ligands by its first dose": [0, 0, 0, 0, 0, 0, 0], "at_300_°C_where_the_cycles_give_no_growth": {"left_on_each_nm2": {"O*": 14}}}, "rev-vdW-DF2, if every adsorbate crowds every other": {"50 to 225 °C": "no growth of Ru, with solid RuO2 favoured", "250 to 400 °C": "no growth of Ru, with solid C favoured", "425 to 550 °C": "self-limited growth, with solid C favoured", "575 to 650 °C": "etching"}}, "one_simulated_cycle": {"about": "Cycle 3 of rev-vdW-DF2's simulation at 300 °C, on each nm². Only the largest amounts are given.", "doses": [{"dose": "Ru(EtCp)2", "gases_given_off_less_taken_up": {"H2(g)": 6.2, "CO(g)": 1.6, "Ru(EtCp)2(g)": -1.2}, "left_after_its_purge": {"O*": 3.8, "CCHCHC*": 3.8, "CCHCHC(C)CHC*": 0.19, "CCHCHCCHC*": 0.1, "CCHC*": 0.09, "CHCCHC*": 0.07}}, {"dose": "O2", "gases_given_off_less_taken_up": {"O2(g)": -24, "CO2(g)": 18, "H2(g)": 4.0, "H2O(g)": 0.35}, "left_after_its_purge": {"O*": 16}}, {"dose": "CH3OH", "gases_given_off_less_taken_up": {"H2(g)": 360, "CH3OH(g)": -180, "CO(g)": 160, "CO2(g)": 13, "H2O(g)": 0.038, "HCHO(g)": 0.0099}, "left_after_its_purge": {"O*": 3.8, "CO*": 1.6, "C*": 1.3}}]}, "simulated_window_up_to_400_°C": {"rev-vdW-DF2": "200 to 400 °C", "r²SCAN+rVV10": "225 to 400 °C", "optB88-vdW": "200 to 400 °C", "RPBE": "none", "agreement": "The functionals disagree on whether there is one.", "rev-vdW-DF2, if every adsorbate crowds every other": "none", "what the precursor's own deposition leaves of each window if its carbon can also become graphite with no barrier": {"rev-vdW-DF2": "200 to 225 °C", "r²SCAN+rVV10": "225 °C", "optB88-vdW": "200 to 225 °C"}, "caveat": "Within rev-vdW-DF2's window, a long dose of the precursor by itself favours solid C. It might go on decomposing on that solid, which the model can't show, so a real window may end far lower.", "solids_within_a_cycle": "At 300 °C rev-vdW-DF2 favours solid C after Ru(EtCp)2, by 0.62 eV an atom; and RuO2 after O2, by 0.68 eV an atom; and C after CH3OH, by 0.31 eV an atom. The model keeps such atoms on top, for another dose to remove, so a real film may be less pure, or that solid."}}